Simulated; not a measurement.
{"formula": "RbAgMoO4", "space_group": "P2_1/m", "property": "effective masses", "method": {"name": "r²SCAN without spin–orbit coupling or phonons, as the bare bands' conductivity masses, averaged over each edge's carriers at 300 K", "program": "The DFT code and BoltzTraP2 26.3.1", "known_error": "We have no test on bands as narrow as its holes', whose masses depend strongly on the functional, and whose real carriers often hop as small polarons, while in our tests the electrons' masses of 12 semiconductors were 8% off HSE06's."}, "notes": ["A carrier's mass is the harmonic mean over directions.", "The distance to the next band is the least at one k-point, among the states within 0.1 eV of the edge.", "Values are capped at 50 mₑ. A heavier mass is only rough, and the interpolation's noise can make it far too light.", "Coordinates of k are in the reciprocal axes of the conventional cell.", "The remaining notes are on the crystal's structure and ground state.", "r²SCAN puts Cu's and Ag's filled d levels too high, so such a compound's gap is typically 0.8 to 1.5 eV too narrow, and can close."], "caution": "Some of these results are doubtful; see the notes after them.", "structure": {"cell": {"a": 6.227, "b": 6.648, "c": 6.965, "beta": 110.16}, "sites": [["Rb", "2e", 0.2219, 0.25, 0.4994], ["Ag", "2e", 0.4402, 0.25, 0.0839], ["Mo", "2e", 0.8031, 0.25, 0.877], ["O", "2e", 0.0796, 0.25, 0.8572], ["O", "2e", 0.817, 0.25, 0.1371], ["O", "4f", 0.3511, 0.5369, 0.2514]], "relaxed_in": "r²SCAN", "starting_structure": "a calculated one from the Alexandria database"}, "values": {"electron_mass_mₑ": 2.5, "electron_masses_by_direction_mₑ": {"along b": 1.5, "at 4° from c": 2.3, "at 4° from the normal to the bc plane": 14}, "electron_density_of_states_mass_mₑ": 4.7, "effective_density_of_conduction_states_at_300_K_per_cm3": 2.5e+20, "conduction_bottom_at": "near k = (0.23, 0, −0.05)", "distance_to_the_next_conduction_band_eV": 0.34, "hole_mass_mₑ": 8.7, "hole_masses_by_direction_mₑ": {"along a": 3.5, "along b": 17, "normal to the ab plane": "over 50"}, "hole_density_of_states_mass_mₑ": 16, "effective_density_of_valence_states_at_300_K_per_cm3": 1.5e+21, "valence_top_at": "zone-boundary point k = (0, 0, 0.5)", "distance_to_the_next_valence_band_eV": 0.0}, "ground_state": {"method": "r²SCAN", "program": "dft", "energy_above_hull_meV_per_atom": 33, "magnetic_order": "none"}, "notes_on_the_results": {"notes": ["Holes, whose edge lies at the zone-boundary point k = (0, 0, 0.5): 3.49 mₑ along a, 16.8 along b and 2600 normal to the ab plane, with a harmonic mean of 8.66. Their density-of-states mass, with all bands and valleys, is 15.6 mₑ. At the edge's own wavevector, the next band lies 0.13 eV lower. Among the states within 0.1 eV of the edge, that vertical distance falls to zero.", "HSE06 puts the conduction bottom at Γ, so the electrons' masses may differ from these.", "HSE06 puts the valence top at Γ, so the holes' masses may differ from these."]}, "run_times": {"this_property": ["r²SCAN single point with band energies, 5 runs (14 atoms, 36 k-points): from 6 s (bands at 63 k-points) to 19 s (bands at 294 k-points) on 16 vCPUs (Intel Xeon), summing to 69 s.", "r²SCAN single point with band energies (14 atoms, 36 k-points, bands at 1 k-point): 10 s on 4 vCPUs (Intel Xeon).", "BoltzTraP2, band interpolation and Boltzmann transport (14 atoms, 4 bands, 576 irreducible k-points): 6 s on 4 vCPUs (AMD EPYC).", "Together these used 19 vCPU-minutes."]}}